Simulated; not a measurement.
{"formula": "AuF4", "space_group": "Fdd2", "property": "magnetic ground state among collinear orders", "method": {"name": "r²SCAN", "program": "dft", "known_error": "On insulators without a U in our tests, it told rightly whether a magnet has a net moment or is an antiferromagnet in 124 of 135, missed measured ordered moments by 0.4 μB on average, and gave an order to 9 of 22 that really have none. Its competing phases and elements may have used one too. Put on one zero, their energies agreed within 0.13 meV per atom in nine of ten, but about one magnetic run in fifty ended in another state."}, "notes": ["The moments are spins alone, and a site's is that within a sphere whose radius is about 0.4 of its atom's shortest bond.", "A label such as F1 counts that element's sites, in the structure's order.", "The values with spin–orbit coupling rest on a further run, with no atom moved and the spins started along c. All the others leave it out."], "caution": "Some of these results are doubtful; see the notes after them.", "values": {"magnetic_order": "antiferromagnetic", "kind_of_order_is_decided_in_this_method": true, "net_moment_μB_per_formula_unit": 0.0, "site_moments_μB": {"Au": [0.36, -0.36, 0.33, -0.33], "F1": [0.15, -0.15], "F2": [0.03, -0.03]}, "with_spin_orbit": {"sizes_of_spin_moments_μB": {"Au": 0.34, "F": {"from": 0.02, "to": 0.15}}}, "without_it_on_the_same_k_points": {"sizes_of_spin_moments_μB": {"Au": 0.34, "F": {"from": 0.02, "to": 0.16}}}, "list_of_orders": [{"order": "spins opposed in half of the Au–Au pairs at 3.80 Å, none at 5.59 Å and all at 5.85 Å", "energy_meV_per_magnetic_atom": -5.3}, {"order": "the ground state's order (spins opposed in 3/4 of the Au–Au pairs at 3.80 Å, 2/3 at 5.59 Å and half at 5.85 Å)", "energy_meV_per_magnetic_atom": -5.0}, {"order": "spins opposed in half of the Au–Au pairs at 3.80 Å, 2/3 at 5.59 Å and none at 5.85 Å", "energy_meV_per_magnetic_atom": -4.4}, {"order": "spins opposed in all of the Au–Au pairs at 3.80 Å, none at 5.59 Å and none at 5.85 Å", "energy_meV_per_magnetic_atom": -3.8}, {"order": "parallel spins", "energy_meV_per_magnetic_atom": 0}]}, "structure": {"cell": {"a": 9.63, "b": 10.308, "c": 5.6}, "sites": [["Au", "8a", 0, 0, 0], ["F", "16b", 0.115, 0.0765, 0.2564], ["F", "16b", 0.116, 0.0756, 0.7658]], "relaxed_in": "r²SCAN", "starting_structure": "a calculated one from the Alexandria database"}, "ground_state": {"method": "r²SCAN", "program": "dft", "energy_above_hull_meV_per_atom": 39}, "notes_on_the_results": {"notes": ["By their coarse meshes of k-points, the list's energies can be several meV off.", "Spins are opposed in 3/4 of the Au–Au pairs at 3.79 Å and in 1/4 at 5.48 Å. The spins form (111) layers 1.1 to 3.3 Å apart, two up and two down.", "This is the lowest state found from nine collinear starts. The list's distances and energies, per Au, are from rougher runs with fewer k-points, on the structure relaxed from parallel spins. With the two compared states relaxed and with the full k-points, this state lies 7.3 meV per Au below parallel spins. The order that is lowest in the list has no final run to set against this one, so the pattern of the opposed spins is in doubt. The list leaves out further states, from −3.6 up.", "In its magnetic order, a distortion strains the crystal by up to 0.2% and shifts atoms by up to 0.01 Å, which is averaged out in the structure that is given.", "Without a U, the gap in r²SCAN of a compound with moments on an open d shell can be several times too narrow."]}}